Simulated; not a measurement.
{"formula": "LiCoPtS4", "space_group": "Imma", "property": "refractive index and optical absorption", "method": {"name": "r²SCAN by independent particles, moved to HSE06's gap, without excitons, local fields, phonons or spin–orbit coupling", "program": "dft", "known_error": "In our tests on 54 crystals with direct gaps over 1.2 eV, it missed the refractive index measured below the gap by 3% on average, while Abbe numbers were about a quarter too high, and absorption near the edge was often only half the measured."}, "notes": ["If p, d or f levels of Pt form a band edge, spin–orbit coupling mixes them, which can brighten a weak or forbidden transition, though not one that parity forbids.", "The onsets share the error of HSE06's gap. In our tests on eight compounds of Cr, Fe, Co or Ni without moments, HSE06's gap was always wider than the measured one, by 0.5 to 2.3 eV, about as much as it lay above plain r²SCAN's.", "Coordinates of k are in the reciprocal axes of the conventional cell."], "caution": "Some of these results are doubtful; see the notes after them.", "structure": {"cell": {"a": 6.82, "b": 7.138, "c": 9.866}, "sites": [["Li", "4e", 0, 0.25, 0.6359], ["Co", "4c", 0.25, 0.25, 0.25], ["Pt", "4a", 0, 0, 0], ["S", "8h", 0, 0.0382, 0.2412], ["S", "8i", 0.2299, 0.25, 0.0207]], "relaxed_in": "r²SCAN", "starting_structure": "a guess, made by putting other elements into another crystal's structure, and relaxing or resizing it with learned potentials"}, "values": {"refractive_index_at_long_wavelengths": 3.08, "electronic_permittivity": 9.48, "refractive_index_at_589_nm": 3.67, "refractive_index_at_589_nm_by_polarisation": {"along a": 3.63, "along b": 3.65, "along c": 3.72}, "birefringence_at_long_wavelengths": 0.047, "birefringence_at_589_nm": 0.086, "abbe_number": null, "onset_of_direct_absorption_at_1_per_μm_eV": 2.19, "onset_above_band_gap_eV": 0.61, "onset_of_direct_absorption_at_10_per_μm_eV": 2.55, "direct_absorption_at_589_nm_per_μm": 0, "efficiency_of_an_ideal_solar_cell_0.5_μm_thick_by_direct_absorption_percent": 12.7}, "ground_state": {"method": "r²SCAN", "program": "dft", "energy_above_hull_meV_per_atom": 0, "magnetic_order": "none"}, "notes_on_the_results": {"notes": ["Every transition is moved up by 0.92 eV, which makes the least direct gap 2.14 eV, as in HSE06. The band gap in HSE06 is 1.58 eV, and without phonons nothing is absorbed between the two.", "The transition across r²SCAN's least direct gap, at a point near k = (0.42, 0.51, 0), is weak: its Kane energy 2|p|²/m is 0.11 eV, as a mean over polarisations (0.22 along a, 0.12 along b and 0.00 along c). The first transition at that point whose mean Kane energy is 1 eV or more lies 0.89 eV higher.", "The polarisations' onsets lie close together: their spread, from where one reaches 1 per μm to where all do, is 0.05 eV.", "Up to 9 eV, the mean ε₂, smoothed by 0.1 eV, has peaks of 16 at 3.8 eV and 5.5 at 7.7 eV.", "The mean index rises by 0.6543 from 656 to 486 nm, for an Abbe number of 4.1, which doesn't count, since the crystal absorbs at or near those wavelengths.", "Sunlight (AM1.5G) offers 26.2 mA/cm² above the band gap of 1.58 eV, of which a film 500 nm thick on a mirror, with no reflection at its front, absorbs 11.0 by direct transitions. With only the radiative loss of a perfect absorber with that gap, a film's efficiency would be 12.7%. With so indirect a gap a real film also absorbs with a phonon's help, as silicon does, and could be far more efficient.", "If this gap lies between the filled and the empty d levels of Co, HSE06 may overstate it, since in pyrite it sets such levels over 1 eV farther apart than GW does (Zhang and Jiang, 2021, Front. Chem. 9, 747972). The onsets would then be too high, and the index too low.", "The remaining notes are on the crystal's structure and ground state.", "At its size, the gap in r²SCAN is typically 20 to 40% too narrow, by our tests, and can be under half the real one."]}, "run_times": {"this_property": ["HSE06 single point with band energies (14 atoms, 4×4×4 k-mesh, bands at 4 k-points): 32 s on 16 vCPUs (Intel Xeon).", "r²SCAN single point with independent-particle optics (14 atoms, 4×4×4 k-mesh, 131 bands, k·p interpolation between the k-points): 67 s on 4 vCPUs (Intel Xeon).", "r²SCAN single point with independent-particle optics (14 atoms, 4×4×4 k-mesh, 1 k-point for the optics, 40 empty bands): 30 s on 4 vCPUs (Intel Xeon).", "Together these used 15 vCPU-minutes."]}}